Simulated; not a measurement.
{"material": "Hf0.5Zr0.5O2 with Y on 6.25% of the cation sites and P on 6.25% of the cation sites, stress-free", "series": ["Hf0.5Zr0.5O2 with 2 Y on cation sites and 2 X on cation sites, in a cell of 32 formula units, stress-free: the element X changes", "Hf0.5Zr0.5O2 with 2 X on cation sites and 2 P on cation sites, in a cell of 32 formula units, stress-free: the element X changes", "Hf0.5Zr0.5O2 with n Y on cation sites and n P on cation sites, in a cell of 32 formula units, stress-free: the number n changes", "Fluorite oxides with 2 Y on cation sites and 2 P on cation sites, in a cell of 32 formula units, stress-free: the host changes"], "method": "Plane-wave PAW DFT in our DFT code, with static nuclei, in a neutral periodic cell of 32 formula units, Hf14Zr14Y2P2O64. Structures were searched with the learned potential PET-MAD, which also proposed the steps, and relaxed on r²SCAN+rVV10's forces at the k-point (¼, ¼, ¼). Values in r²SCAN, PBEsol and LDA are each relaxed again in that functional, on its own lattice, and HSE06's are single points on the r²SCAN+rVV10 structures. Energies, gaps and charges are taken on four k-points that include Γ, after a search for lower electronic states, which also tries spin in the main method, and in the others if the gap is narrow. A gap is between the last filled and the first empty level there, a defect's included. The smooth cutoff is centred at 570 eV, or 510 eV in HSE06. The cell's edges are free and its angles held, but for the monoclinic phase's own. The polar phase's long axis is a, its polar and spacer layers alternate along b, and its polar axis is c. Space groups are those of the pure oxides. Each phase was tested for a plateau by relaxing its atoms further, towards 0.001 eV/Å, and then its cell if they moved, and any fall of over 0.5 meV per formula unit was kept. The cations are in one fixed quasi-random arrangement. Coordinations are Hoppe's effective ones, with their weighted bond lengths. The search for the tetragonal phase leans against forms in which Hf and Zr lose their eighth bond, and of two searches for a sevenfold phase, one that keeps it whole is preferred to one that half collapses. Two cells' levels are lined up by the mean electrostatic potential at their O atoms. There is no vibrational, surface or interface energy.", "known_errors": ["The checks against measurements give mean differences, for r²SCAN+rVV10 unless another method is named. Our marks were set beforehand. A value's is in brackets, and changes between compositions or stresses have to be within 50% of their size, with 80% going the right way.", "The polar phase's lattice constants, against measured ones of HfO2 with Ce, Y or Zr and of ZrO2: 0.6% off on 16 values (mark 1%). This met our marks.", "The HSE06 gap, against a film of Hf0.5Zr0.5O2: 6% too high on 1 value (mark 10%). This met our marks.", "The tetragonal phase's energy over the monoclinic's at 0 K, against the heats of that change in hot HfO2 and ZrO2: 28% too high on 2 values (mark 30%); the change is 98% off. This missed our marks.", "Whether the dopants with which one lab found a high remanent polarisation (Y, La, Sr, Ba, Nd, Sm and Er) favour polar over monoclinic HfO2, at 6.25%, more than those with a low one (Al, Ga, In, Mg, Co and Ni): 42 of 42 pairs go the right way. This met our marks. The order within either group wasn't tested.", "Which way HfO2's phases move with more Y, Sr, Ba, Mg or Ce, against experiment: 5 of 6 go the right way. This met our marks. The wrong one is Mg's.", "Other dopants weren't checked, nor the effects of vacancies or strain.", "VASP's r²SCAN+rVV10 differs by 6% on 23 energies (of 36 meV per formula unit on average).", "In undoped crystals, on 33 energies (of 47 meV per formula unit on average), the differences from the RPA are 6% for r²SCAN+rVV10, 33% for r²SCAN, 13% for PBEsol, 35% for LDA and 50% for HSE06.", "A doped cell's stress-free phases are searched twice, the second time harder. So a lower form may remain.", "Another quasi-random arrangement of the dopants changed 84 energies between phases by 24% on average, and 28 meV per formula unit at most."], "doubts": ["Some of these results are doubtful; see the notes after them."], "energy_over_the_polar_phase_meV_per_formula_unit": {"monoclinic (P2₁/c)": {"r²SCAN+rVV10": -36.6, "r²SCAN": -54.2, "PBEsol": -52.7, "LDA": -40.4, "HSE06": -68.4, "methods_agree_on_the_sign": "yes"}, "antipolar orthorhombic (Pbca)": {"r²SCAN+rVV10": 13.8, "r²SCAN": 17.2, "PBEsol": 16.8, "LDA": 15.7, "HSE06": 19.5, "methods_agree_on_the_sign": "yes"}, "tetragonal (P4₂/nmc)": {"r²SCAN+rVV10": -102.0, "r²SCAN": -97.5, "PBEsol": -94.1, "LDA": -105.5, "HSE06": -98.7, "methods_agree_on_the_sign": "yes"}}, "lowest_of_these": {"r²SCAN+rVV10": "tetragonal", "r²SCAN": "tetragonal", "PBEsol": "tetragonal", "LDA": "tetragonal", "HSE06": "tetragonal"}, "r²SCAN+rVV10_over_the_polar_phase_in_two_other_quasi_random_arrangements_searched_once_meV_per_formula_unit": ["no polar phase was found", {"monoclinic": -7.8, "antipolar": 35.7, "tetragonal": -59.4}], "changes": {"from": "Hf0.5Zr0.5O2, stress-free", "the monoclinic (P2₁/c) phase's energy over the polar phase's, in meV per formula unit": {"r²SCAN+rVV10": 2.3, "r²SCAN": 1.5, "PBEsol": 3.7, "LDA": 3.8, "HSE06": -2.8, "methods_agree_on_the_sign": "no"}, "the antipolar orthorhombic (Pbca) phase's energy over the polar phase's, in meV per formula unit": {"r²SCAN+rVV10": 30.6, "r²SCAN": 30.2, "PBEsol": 30.8, "LDA": 31.6, "HSE06": 30.0, "methods_agree_on_the_sign": "yes"}, "the tetragonal (P4₂/nmc) phase's energy over the polar phase's, in meV per formula unit": {"r²SCAN+rVV10": -155.9, "r²SCAN": -153.9, "PBEsol": -144.6, "LDA": -144.7, "HSE06": -152.9, "methods_agree_on_the_sign": "yes"}, "the polar phase's gap, in eV": {"r²SCAN+rVV10": -0.26, "r²SCAN": -0.26, "PBEsol": -0.2, "LDA": -0.22, "HSE06": -0.25, "methods_agree_on_the_sign": "yes"}, "the polar phase's last filled and first empty levels, in eV": {"HSE06": [0.13, -0.12]}}, "phases": {"polar orthorhombic (Pca2₁)": {"search": "PET-MAD relaxed 83 starts, of which 63 kept this phase, and r²SCAN+rVV10 refined 2.", "r²SCAN+rVV10": {"a_b_c_A": [5.29, 5.05, 5.09], "volume_per_cation_site_A3": 33.99, "by_element": {"Y": {"coordination": 6.3, "bond_A": 2.247, "bader_charge_e": 2.25}, "Hf": {"coordination": 6.4, "bond_A": 2.12, "bader_charge_e": 2.73}, "Zr": {"coordination": 6.4, "bond_A": 2.135, "bader_charge_e": 2.69}, "P": {"coordination": 4.0, "bond_A": 1.565, "bader_charge_e": 3.84}, "O": {"coordination": 3.0, "bond_A": 2.057, "bader_charge_e": -1.37}}, "mean_anion_shifts_from_fluorite_A": {"tetragonal_along_a": 0.363, "polar_along_c": 0.247, "antipolar_along_c": 0.317}, "rms_shift_from_the_pure_phase_A": 0.26}, "r²SCAN": {"a_b_c_A": [5.311, 5.064, 5.104]}, "PBEsol": {"a_b_c_A": [5.283, 5.045, 5.084]}, "LDA": {"a_b_c_A": [5.231, 5.004, 5.04]}, "gap_eV": {"r²SCAN+rVV10": 4.32, "r²SCAN": 4.32, "PBEsol": 3.83, "LDA": 3.83, "HSE06": 5.47}}, "monoclinic (P2₁/c)": {"search": "PET-MAD relaxed 75 starts, of which 75 kept this phase, and r²SCAN+rVV10 refined 3.", "r²SCAN+rVV10": {"a_b_c_A": [5.364, 5.166, 5.171], "angles_deg": [90.0, 90.0, 99.9], "volume_per_cation_site_A3": 35.29, "by_element": {"Y": {"coordination": 6.0, "bond_A": 2.235, "bader_charge_e": 2.24}, "Hf": {"coordination": 6.4, "bond_A": 2.114, "bader_charge_e": 2.72}, "Zr": {"coordination": 6.5, "bond_A": 2.135, "bader_charge_e": 2.68}, "P": {"coordination": 4.0, "bond_A": 1.555, "bader_charge_e": 3.86}, "O": {"coordination": 3.0, "bond_A": 2.055, "bader_charge_e": -1.37}}}, "r²SCAN": {"a_b_c_A": [5.386, 5.187, 5.177], "angles_deg": [90.0, 90.0, 100.0]}, "PBEsol": {"a_b_c_A": [5.358, 5.164, 5.169], "angles_deg": [90.0, 90.0, 100.2]}, "LDA": {"a_b_c_A": [5.304, 5.112, 5.136], "angles_deg": [90.0, 90.0, 100.2]}, "gap_eV": {"r²SCAN+rVV10": 4.21, "r²SCAN": 4.25, "PBEsol": 3.69, "LDA": 3.65, "HSE06": 5.32}, "last_filled_and_first_empty_levels'_shifts_from_the_polar_phase_eV": {"HSE06": [-0.1, -0.25]}}, "antipolar orthorhombic (Pbca)": {"search": "PET-MAD relaxed 51 starts, of which 51 kept this phase, and r²SCAN+rVV10 refined 2.", "r²SCAN+rVV10": {"a_b_c_A": [5.234, 5.067, 5.094], "volume_per_cation_site_A3": 33.78, "by_element": {"Y": {"coordination": 6.2, "bond_A": 2.255, "bader_charge_e": 2.26}, "Hf": {"coordination": 6.6, "bond_A": 2.125, "bader_charge_e": 2.73}, "Zr": {"coordination": 6.4, "bond_A": 2.138, "bader_charge_e": 2.69}, "P": {"coordination": 4.0, "bond_A": 1.564, "bader_charge_e": 3.84}, "O": {"coordination": 3.0, "bond_A": 2.061, "bader_charge_e": -1.38}}}, "r²SCAN": {"a_b_c_A": [5.248, 5.085, 5.109]}, "PBEsol": {"a_b_c_A": [5.227, 5.062, 5.089]}, "LDA": {"a_b_c_A": [5.183, 5.016, 5.045]}, "gap_eV": {"r²SCAN+rVV10": 4.01, "r²SCAN": 4.03, "PBEsol": 3.5, "LDA": 3.47, "HSE06": 5.14}, "last_filled_and_first_empty_levels'_shifts_from_the_polar_phase_eV": {"HSE06": [0.17, -0.16]}}, "tetragonal (P4₂/nmc)": {"search": "PET-MAD relaxed 59 starts, of which 59 kept this phase, and r²SCAN+rVV10 refined 2.", "r²SCAN+rVV10": {"a_b_c_A": [5.19, 5.106, 5.075], "volume_per_cation_site_A3": 33.63, "by_element": {"Y": {"coordination": 7.3, "bond_A": 2.304, "bader_charge_e": 2.27}, "Hf": {"coordination": 6.3, "bond_A": 2.119, "bader_charge_e": 2.73}, "Zr": {"coordination": 6.4, "bond_A": 2.137, "bader_charge_e": 2.7}, "P": {"coordination": 4.0, "bond_A": 1.562, "bader_charge_e": 3.87}, "O": {"coordination": 3.0, "bond_A": 2.062, "bader_charge_e": -1.38}}, "rms_shift_from_the_pure_phase_A": 0.31, "share_of_Hf_and_Zr_with_eight_bonds_of_those_that_vacancies_allow": 0.54}, "r²SCAN": {"a_b_c_A": [5.207, 5.12, 5.089]}, "PBEsol": {"a_b_c_A": [5.178, 5.102, 5.071]}, "LDA": {"a_b_c_A": [5.124, 5.06, 5.028]}, "gap_eV": {"r²SCAN+rVV10": 4.61, "r²SCAN": 4.6, "PBEsol": 4.1, "LDA": 4.13, "HSE06": 5.79}, "last_filled_and_first_empty_levels'_shifts_from_the_polar_phase_eV": {"HSE06": [-0.24, 0.08]}}, "non-polar orthorhombic (Pbcn)": {"search": "PET-MAD relaxed 27 starts, of which 0 kept this phase, and r²SCAN+rVV10 refined 2.", "not_found": "In r²SCAN+rVV10 it relaxed to a structure nearer to the tetragonal phase. It ended 0.31 Å rms from the pure tetragonal phase, with 0 atoms over 0.7 Å from its sites, and 12% of the way to the antipolar phase. That end lies at -102.1 meV per formula unit from the polar phase."}}, "r²SCAN+rVV10_structure_of_the_polar_phase": {"cell_A": [[10.58, 0.0, 0.0], [0.0, 10.099, 0.0], [0.0, 0.0, 10.179]], "fractional_positions": {"Y": "0.0159 0.0105 0.0064; 0.5163 0.5054 0.4973", "Hf": "0.0217 0.0013 0.5018; 0.9878 0.2400 0.7447; 0.0067 0.5096 0.4987; 0.9853 0.7418 0.2511; 0.2730 0.2212 0.5086; 0.2547 0.7165 0.4813; 0.4975 0.2535 0.2606; 0.4824 0.2379 0.7495; 0.5054 0.5185 0.9804; 0.4896 0.7492 0.2324; 0.7425 0.0103 0.7534; 0.7711 0.2568 0.9941; 0.7628 0.2361 0.4977; 0.7750 0.7573 0.0002", "Zr": "0.9838 0.2398 0.2561; 0.0139 0.5152 0.0018; 0.9790 0.7414 0.7461; 0.2348 0.0088 0.2531; 0.2330 0.0040 0.7581; 0.2650 0.2442 0.9972; 0.2324 0.5093 0.7391; 0.2586 0.7313 0.0032; 0.5216 0.0320 0.0062; 0.5115 0.9913 0.4941; 0.7373 0.0147 0.2473; 0.7288 0.5138 0.2322; 0.7365 0.5031 0.7396; 0.7644 0.7373 0.4927", "P": "0.2297 0.4484 0.2873; 0.4820 0.7996 0.7875", "O": "0.1378 0.1593 0.1337; 0.1197 0.1417 0.3824; 0.1347 0.1378 0.6284; 0.1260 0.1496 0.8707; 0.0991 0.4378 0.2129; 0.1876 0.3953 0.4261; 0.0687 0.4045 0.6673; 0.1742 0.4070 0.9466; 0.1159 0.6707 0.1133; 0.0984 0.6459 0.3831; 0.1274 0.6503 0.6229; 0.1029 0.6325 0.8670; 0.0678 0.9186 0.2053; 0.1902 0.9051 0.4446; 0.0745 0.9065 0.6813; 0.1918 0.9043 0.9271; 0.3920 0.1283 0.1325; 0.3707 0.0868 0.3814; 0.3845 0.0883 0.6295; 0.3714 0.1038 0.8795; 0.3136 0.3525 0.2077; 0.4308 0.3181 0.4372; 0.3140 0.3252 0.6853; 0.4303 0.3407 0.9286; 0.4019 0.6289 0.1052; 0.3119 0.5713 0.3245; 0.3488 0.5785 0.5921; 0.3446 0.5916 0.8779; 0.3214 0.8508 0.1733; 0.4291 0.8101 0.4239; 0.3530 0.8107 0.7129; 0.4454 0.8537 0.9265; 0.6414 0.1580 0.1272; 0.6133 0.1310 0.3752; 0.6344 0.1259 0.6230; 0.6201 0.1563 0.8755; 0.5616 0.4150 0.1639; 0.6791 0.3820 0.3926; 0.5717 0.3965 0.6832; 0.6794 0.4259 0.9258; 0.6364 0.6500 0.0949; 0.6147 0.6436 0.3492; 0.6553 0.6227 0.6041; 0.5620 0.6748 0.8256; 0.5712 0.9172 0.1751; 0.6760 0.9026 0.4261; 0.5651 0.8960 0.7044; 0.6880 0.9232 0.9345; 0.8781 0.1209 0.1291; 0.8678 0.1074 0.3750; 0.8889 0.1030 0.6238; 0.8637 0.1199 0.8706; 0.8456 0.3625 0.1594; 0.9313 0.3394 0.4268; 0.8187 0.3387 0.6659; 0.9298 0.3533 0.9111; 0.8821 0.6158 0.1221; 0.8599 0.6010 0.3698; 0.8887 0.6033 0.6222; 0.8472 0.6161 0.8703; 0.8238 0.8498 0.1750; 0.9311 0.8417 0.4309; 0.8139 0.8441 0.6732; 0.9321 0.8412 0.9172"}}, "notes_on_the_results": {"doubts": ["The cell that is listed as tetragonal is so only on average. It has distorted with the cell's own period, and only 54% of the Hf and Zr that could have eight bonds keep them. An undistorted tetragonal phase would lie higher."]}, "run_times": ["one phase's search with PET-MAD, and its r²SCAN+rVV10 relaxations in our DFT code, 20 runs (96 atoms): 134 to 861 s each on 8 vCPUs (AMD EPYC 9755, Intel Xeon).", "tighter r²SCAN+rVV10 relaxations of the phases in our DFT code, 10 runs (96 atoms): 63 to 94 s each on 8 vCPUs (AMD EPYC 9755).", "r²SCAN+rVV10 single points in our DFT code, with a search for lower electronic states and Bader charges (96 atoms): 1,790 s on 8 vCPUs (AMD EPYC 9755).", "the phases, bands and saddle relaxed again in r²SCAN, in our DFT code, with steps from PET-MAD (96 atoms): 360 s on 8 vCPUs (AMD EPYC 9755).", "tighter r²SCAN relaxations of the phases in our DFT code (96 atoms): 217 s on 8 vCPUs (AMD EPYC 9755).", "r²SCAN single points in our DFT code, with a search for lower electronic states (96 atoms): 468 s on 8 vCPUs (AMD EPYC 9755).", "the phases, bands and saddle relaxed again in PBEsol, in our DFT code, with steps from PET-MAD (96 atoms): 754 s on 8 vCPUs (AMD EPYC 9755).", "tighter PBEsol relaxations of the phases in our DFT code (96 atoms): 177 s on 8 vCPUs (AMD EPYC 9755).", "PBEsol single points in our DFT code, with a search for lower electronic states (96 atoms): 177 s on 8 vCPUs (AMD EPYC 9755).", "the phases, bands and saddle relaxed again in LDA, in our DFT code, with steps from PET-MAD (96 atoms): 1,192 s on 8 vCPUs (AMD EPYC 9755).", "tighter LDA relaxations of the phases in our DFT code (96 atoms): 192 s on 8 vCPUs (AMD EPYC 9755).", "LDA single points in our DFT code, with a search for lower electronic states (96 atoms): 122 s on 8 vCPUs (AMD EPYC 9755).", "HSE06 single points in our DFT code, with a search for lower electronic states (96 atoms): 60 s on one H100.", "r²SCAN+rVV10 single points in our DFT code, with a search for lower electronic states (96 atoms): 254 s on 8 vCPUs (AMD EPYC 9755)."]}